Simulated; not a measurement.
{"formula": "C6H16I4N2Pb", "space_group": "P2_1/c", "property": "lattice thermal conductivity", "of": {"temperature_K": 600}, "method": {"name": "the phonons' Boltzmann equation by relaxation times, with three-phonon and isotope scattering, and wave-like tunnelling between branches, on forces from r²SCAN+rVV10", "program": "The DFT code and phono3py 4.13, with our own scripts for the force constants", "known_error": "In our tests near 300 K, some in PBEsol, crystals that were too anharmonic for this method or had imaginary modes came out at 0.3 to 4 times the measured value."}, "notes": ["Hydrogen's zero-point motion is large, and its effect on the force constants is left out. An element's sites are numbered in the order in which the structure lists them.", "Wavevectors q are in the reciprocal axes of the conventional cell.", "The vibrations are calculated without spin–orbit coupling, which can shift them with such heavy atoms.", "The remaining notes are on the crystal's structure and ground state.", "Without spin–orbit coupling, the gap in r²SCAN+rVV10 of a halide of Tl or Pb is typically about 10% too narrow.", "With spin–orbit coupling a gap in r²SCAN+rVV10 is usually too narrow, so it needn't be nearer the real one than the gap without."], "caution": "Some of these results are doubtful; see the notes after them.", "structure": {"cell": {"a": 11.806, "b": 8.945, "c": 8.602, "beta": 109.72}, "sites": [["N", "4e", 0.2418, 0.0369, 0.6758], ["H", "4e", 0.1811, 0.531, 0.0906], ["H", "4e", 0.2182, 0.4565, 0.2809], ["H", "4e", 0.235, 0.1442, 0.6276], ["H", "4e", 0.3014, 0.7476, 0.7065], ["H", "4e", 0.3303, 0.6138, 0.9695], ["H", "4e", 0.4298, 0.0538, 0.8052], ["H", "4e", 0.4899, 0.5865, 0.0904], ["H", "4e", 0.4606, 0.7266, 0.3285], ["Pb", "2a", 0, 0, 0], ["C", "4e", 0.3657, 0.5196, 0.2193], ["C", "4e", 0.3817, 0.6846, 0.2325], ["C", "4e", 0.3989, 0.6015, 0.0898], ["I", "4e", 0.0525, 0.6946, 0.8339], ["I", "4e", 0.2779, 0.0854, 0.0983]], "relaxed_in": "r²SCAN+rVV10", "starting_structure": "a measured one from the Crystallography Open Database"}, "values": {"conductivity_W_per_m_K": null}, "ground_state": {"method": "r²SCAN+rVV10", "program": "dft", "energy_above_hull_meV_per_atom": 134, "magnetic_order": "none"}, "notes_on_the_results": {"notes": ["The conductivity isn't settled, since the fitted force constants give imaginary phonons, among them one of 41i cm⁻¹ at q = (0, 0, 1/3) (in the Brillouin zone of P2_1/c), with 59% of its kinetic energy on C (30% on C3 and 25% on C2), 21% on H and 15% on I (13% on I2), so the crystal is probably unstable at 0 K in this method.", "With the imaginary modes simply left out, phono3py gives 1.4 W/(m K) at 600 K, as a mean over directions, with principal values from 1.0 to 2.1. That is by relaxation times and tunnelling, and without four-phonon scattering. It may be far off, and counts as no value. In our test in DFT, five real crystals with modes of up to 110i cm⁻¹ came out at 0.3 to 1.9 times their measured conductivities.", "Its harmonic spectrum, by frozen waves, leaves it unsettled whether any mode is imaginary. The lowest came out at 18i cm⁻¹ at q = (1/3, 0, 1/3).", "The remaining notes are on the crystal's structure and ground state.", "The ground state's band edges weren't searched for again with spin–orbit coupling, so its gap with that may be too wide."]}, "run_times": {"this_property": ["Drawing of randomly displaced supercells: 10 s on 4 vCPUs (AMD EPYC).", "r²SCAN+rVV10 single point, 74 runs: from 9 s (174 atoms, 1 k-point) to 79 s (290 atoms, 4 k-points) on 16 vCPUs, summing to 38 min.", "r²SCAN DFPT permittivity and Born charges with their ground state (58 atoms, 24 k-points, further k-points of its own for the field's response): 3.5 min on 16 vCPUs (Intel Xeon).", "phono3py, harmonic phonons, after a fit of force constants to given forces (58 atoms, 75 q-points): 24 min on 32 vCPUs (AMD EPYC).", "phono3py, phonon Boltzmann transport by relaxation times with three-phonon scattering, after a fit of force constants to given forces (58 atoms, 75 q-points): 27 min on 32 vCPUs (Intel Xeon).", "Together these used 39 vCPU-hours."]}}